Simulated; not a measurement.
{"series": "Core levels after adsorption of compounds of Al on hydroxylated α-Al₂O₃(0001), with 15.3 bridging OH per nm²", "what_changes": "the ligands", "about": "These values are gathered from the members' own records, and the series may have further members that aren't given here. A pair of members is compared in the methods that have both. The methods disagree on it if two put it in opposite orders, each by more than any stated margin, and it's otherwise too close to tell if one is within that margin. Signs are counted likewise. A percentage is null where the mean size is within the margin. Agreement between methods doesn't show that they're right.", "quantities": [{"quantity": "Al 2p3/2 binding energy from the clean face's vacuum level, in eV", "methods_and_checks": ["Plane-wave PAW DFT in VASP 6.6.1, as the difference of total energies with and without a core hole, corrected on a surface for the hole's periodic images. Each functional takes the same structure, which r²SCAN+rVV10 in our DFT code relaxed, mostly from a learned potential's proposal. Each element's binding energies are tied to one measured line, so the functionals' agreement on their size shows little, and it's their changes between members that test them. The runs have a frozen core, and on our test molecules r²SCAN's 2p shifts of Al, Si, P and S were on average 6 to 7% larger than all-electron PySCF's, by up to 0.6 eV, and some metals' were off by as large a share or more. A small shift whose initial- and final-state parts nearly cancel can be off by a larger one. A member with unlike atoms of an element gives the sort that its note names. Unless the quantity names an element, that atom can be of another element from one member to the next, as the one that binds comes first. Outside metals each face has its own zero, its vacuum level, so a change of binding energy between faces includes that of their potentials, and spectra wouldn't show it as it stands. Members can differ in their site and coverage, and their own records have the known errors."], "members": [{"member": "AlF3", "note": "2p3/2 of Al in AlF3, bonded to 3 F, and to O of the surface; its sort is unchecked against measurements", "r²SCAN": 79.5, "HSE06": 79.49, "PBEsol": 79.29}, {"member": "AlCl3", "note": "2p3/2 of Al in AlCl3, bonded to 3 Cl, and to 3 O of the surface; its sort is unchecked against measurements", "r²SCAN": 78.7, "HSE06": 78.62, "PBEsol": 78.4}, {"member": "AlBr3", "note": "2p3/2 of Al in AlBr3, bonded to 3 Br, and to 3 O of the surface; its sort is unchecked against measurements", "r²SCAN": 78.78, "HSE06": 78.72, "PBEsol": 78.5}, {"member": "AlI3", "note": "2p3/2 of Al in AlI3, bonded to 3 I, and to 3 O of the surface; its sort is unchecked against measurements", "r²SCAN": 78.82, "HSE06": 78.79, "PBEsol": 78.58}, {"member": "AlMeCl2", "note": "2p3/2 of Al in AlMeCl2, bonded to C and 2 Cl, and to O of the surface; its sort is unchecked against measurements", "r²SCAN": 78.69, "HSE06": 78.62, "PBEsol": 78.51}, {"member": "AlHMe2", "note": "2p3/2 of Al in AlHMe2, bonded to H and 2 C, and to O of the surface; its sort is unchecked against measurements", "r²SCAN": 77.09, "HSE06": 77.0, "PBEsol": 77.01}, {"member": "AlMe2F", "note": "2p3/2 of Al in AlMe2F, bonded to F and 2 C, and to O of the surface; its sort is unchecked against measurements", "r²SCAN": 77.7, "HSE06": 77.63, "PBEsol": 77.59}, {"member": "AlMe2Cl", "note": "2p3/2 of Al in AlMe2Cl, bonded to 2 C and Cl, and to O of the surface; its sort is unchecked against measurements", "r²SCAN": 77.55, "HSE06": 77.47, "PBEsol": 77.43}, {"member": "AlMe3", "note": "2p3/2 of Al in AlMe3, bonded to 3 C, and to O of the surface; its sort is unchecked against measurements", "r²SCAN": 76.88, "HSE06": 76.8, "PBEsol": 76.8}, {"member": "Al(OMe)3", "note": "2p3/2 of Al in Al(OMe)3, bonded to 3 O, and to O of the surface; its sort is unchecked against measurements", "r²SCAN": 78.34, "HSE06": 78.28, "PBEsol": 78.19}, {"member": "AlH3(NMe3)", "note": "2p3/2 of Al in AlH3(NMe3), bonded to 3 H and N, and to O of the surface; its sort is unchecked against measurements", "r²SCAN": 77.4, "HSE06": 77.34, "PBEsol": 77.3}, {"member": "AlH3(NEtMe2)", "note": "2p3/2 of Al in AlH3(NEtMe2), bonded to 3 H and N, and to O of the surface; its sort is unchecked against measurements", "r²SCAN": 77.36, "HSE06": 77.31, "PBEsol": 77.26}, {"member": "AlMe2(OiPr)", "note": "2p3/2 of Al in AlMe2(OiPr), bonded to O and 2 C, and to O of the surface; its sort is unchecked against measurements", "r²SCAN": 77.22, "HSE06": 77.14, "PBEsol": 77.13}, {"member": "AlEt3", "note": "2p3/2 of Al in AlEt3, bonded to 3 C, and to O of the surface; its sort is unchecked against measurements", "r²SCAN": 76.64, "HSE06": 76.57, "PBEsol": 76.56}, {"member": "Al(NMe2)3", "note": "2p3/2 of Al in Al(NMe2)3, bonded to 3 N, and to O of the surface; its sort is unchecked against measurements", "r²SCAN": 77.42, "HSE06": 77.34, "PBEsol": 77.27}, {"member": "Al(OiPr)3", "note": "2p3/2 of Al in Al(OiPr)3, bonded to 3 O, and to O of the surface; its sort is unchecked against measurements", "r²SCAN": 78.23, "HSE06": 78.18, "PBEsol": 78.09}, {"member": "Al(iBu)3", "note": "2p3/2 of Al in Al(iBu)3, bonded to 3 C, and to O of the surface; its sort is unchecked against measurements", "r²SCAN": 76.67, "HSE06": 76.6, "PBEsol": 76.6}], "agreement": {"margin": 0.1, "all methods": {"on_each_member's_sign": {"agree": 17, "disagree": 0}, "on_each_pair's_order": {"agree": 126, "disagree": 0, "too_close_to_tell": 10}}, "HSE06 against r²SCAN": {"on_each_member's_sign": {"agree": 17, "disagree": 0}, "on_each_pair's_order": {"agree": 127, "disagree": 0, "too_close_to_tell": 9}, "mean_difference": -0.0641, "mean_absolute_difference_as_percent_of_the_mean_size": 0.1, "mean_absolute_difference_in_changes_between_members_as_percent_of_their_mean_size": 2.2}, "PBEsol against r²SCAN": {"on_each_member's_sign": {"agree": 17, "disagree": 0}, "on_each_pair's_order": {"agree": 126, "disagree": 0, "too_close_to_tell": 10}, "mean_difference": -0.146, "mean_absolute_difference_as_percent_of_the_mean_size": 0.2, "mean_absolute_difference_in_changes_between_members_as_percent_of_their_mean_size": 8.1}}}, {"quantity": "shift of the named atom's line from the free molecule's, in eV", "methods_and_checks": ["Plane-wave PAW DFT in VASP 6.6.1, as the difference of total energies with and without a core hole, corrected on a surface for the hole's periodic images. Each functional takes the same structure, which r²SCAN+rVV10 in our DFT code relaxed, mostly from a learned potential's proposal. Each element's binding energies are tied to one measured line, so the functionals' agreement on their size shows little, and it's their changes between members that test them. The runs have a frozen core, and on our test molecules r²SCAN's 2p shifts of Al, Si, P and S were on average 6 to 7% larger than all-electron PySCF's, by up to 0.6 eV, and some metals' were off by as large a share or more. A small shift whose initial- and final-state parts nearly cancel can be off by a larger one. A member with unlike atoms of an element gives the sort that its note names. Unless the quantity names an element, that atom can be of another element from one member to the next, as the one that binds comes first. Outside metals each face has its own zero, its vacuum level, so a change of binding energy between faces includes that of their potentials, and spectra wouldn't show it as it stands. Members can differ in their site and coverage, and their own records have the known errors."], "members": [{"member": "AlF3", "note": "2p3/2 of Al in AlF3, bonded to 3 F, and to O of the surface; counted from free AlF3's Al bonded to 3 F; its sort is unchecked against measurements", "r²SCAN": -4.05, "HSE06": -4.12, "PBEsol": -4.08}, {"member": "AlCl3", "note": "2p3/2 of Al in AlCl3, bonded to 3 Cl, and to 3 O of the surface; counted from free AlCl3's Al bonded to 3 Cl; its sort is unchecked against measurements", "r²SCAN": -3.94, "HSE06": -4.02, "PBEsol": -4.01}, {"member": "AlBr3", "note": "2p3/2 of Al in AlBr3, bonded to 3 Br, and to 3 O of the surface; counted from free AlBr3's Al bonded to 3 Br; its sort is unchecked against measurements", "r²SCAN": -3.49, "HSE06": -3.56, "PBEsol": -3.55}, {"member": "AlI3", "note": "2p3/2 of Al in AlI3, bonded to 3 I, and to 3 O of the surface; counted from free AlI3's Al bonded to 3 I; its sort is unchecked against measurements", "r²SCAN": -2.85, "HSE06": -2.93, "PBEsol": -2.93}, {"member": "AlMeCl2", "note": "2p3/2 of Al in AlMeCl2, bonded to C and 2 Cl, and to O of the surface; counted from free AlMeCl2's Al bonded to C and 2 Cl; its sort is unchecked against measurements", "r²SCAN": -2.85, "HSE06": -2.92, "PBEsol": -2.87}, {"member": "AlHMe2", "note": "2p3/2 of Al in AlHMe2, bonded to H and 2 C, and to O of the surface; counted from free AlHMe2's Al bonded to H and 2 C; its sort is unchecked against measurements", "r²SCAN": -2.72, "HSE06": -2.75, "PBEsol": -2.77}, {"member": "AlMe2F", "note": "2p3/2 of Al in AlMe2F, bonded to F and 2 C, and to O of the surface; counted from free AlMe2F's Al bonded to F and 2 C; its sort is unchecked against measurements", "r²SCAN": -2.77, "HSE06": -2.83, "PBEsol": -2.81}, {"member": "AlMe2Cl", "note": "2p3/2 of Al in AlMe2Cl, bonded to 2 C and Cl, and to O of the surface; counted from free AlMe2Cl's Al bonded to 2 C and Cl; its sort is unchecked against measurements", "r²SCAN": -2.91, "HSE06": -2.96, "PBEsol": -2.94}, {"member": "AlMe3", "note": "2p3/2 of Al in AlMe3, bonded to 3 C, and to O of the surface; counted from free AlMe3's Al bonded to 3 C; its sort is unchecked against measurements", "r²SCAN": -2.46, "HSE06": -2.51, "PBEsol": -2.51}, {"member": "Al(OMe)3", "note": "2p3/2 of Al in Al(OMe)3, bonded to 3 O, and to O of the surface; counted from free Al(OMe)3's Al bonded to 3 O; its sort is unchecked against measurements", "r²SCAN": -1.91, "HSE06": -1.99, "PBEsol": -1.93}, {"member": "AlH3(NMe3)", "note": "2p3/2 of Al in AlH3(NMe3), bonded to 3 H and N, and to O of the surface; counted from free AlH3(NMe3)'s Al bonded to 3 H and N; its sort is unchecked against measurements", "r²SCAN": -1.08, "HSE06": -1.08, "PBEsol": -1.12}, {"member": "AlH3(NEtMe2)", "note": "2p3/2 of Al in AlH3(NEtMe2), bonded to 3 H and N, and to O of the surface; counted from free AlH3(NEtMe2)'s Al bonded to 3 H and N; its sort is unchecked against measurements", "r²SCAN": -1.05, "HSE06": -1.05, "PBEsol": -1.09}, {"member": "AlMe2(OiPr)", "note": "2p3/2 of Al in AlMe2(OiPr), bonded to O and 2 C, and to O of the surface; counted from free AlMe2(OiPr)'s Al bonded to O and 2 C; its sort is unchecked against measurements", "r²SCAN": -2.22, "HSE06": -2.29, "PBEsol": -2.24}, {"member": "AlEt3", "note": "2p3/2 of Al in AlEt3, bonded to 3 C, and to O of the surface; counted from free AlEt3's Al bonded to 3 C; its sort is unchecked against measurements", "r²SCAN": -2.27, "HSE06": -2.31, "PBEsol": -2.31}, {"member": "Al(NMe2)3", "note": "2p3/2 of Al in Al(NMe2)3, bonded to 3 N, and to O of the surface; counted from free Al(NMe2)3's Al bonded to 3 N; its sort is unchecked against measurements", "r²SCAN": -1.26, "HSE06": -1.35, "PBEsol": -1.29}, {"member": "Al(OiPr)3", "note": "2p3/2 of Al in Al(OiPr)3, bonded to 3 O, and to O of the surface; counted from free Al(OiPr)3's Al bonded to 3 O; its sort is unchecked against measurements", "r²SCAN": -1.62, "HSE06": -1.71, "PBEsol": -1.63}, {"member": "Al(iBu)3", "note": "2p3/2 of Al in Al(iBu)3, bonded to 3 C, and to O of the surface; counted from free Al(iBu)3's Al bonded to 3 C; its sort is unchecked against measurements", "r²SCAN": -2.0, "HSE06": -2.05, "PBEsol": -2.05}], "agreement": {"margin": 0.1, "all methods": {"on_each_member's_sign": {"agree": 17, "disagree": 0}, "on_each_pair's_order": {"agree": 125, "disagree": 0, "too_close_to_tell": 11}}, "HSE06 against r²SCAN": {"on_each_member's_sign": {"agree": 17, "disagree": 0}, "on_each_pair's_order": {"agree": 126, "disagree": 0, "too_close_to_tell": 10}, "mean_difference": -0.0576, "mean_absolute_difference_as_percent_of_the_mean_size": 2.4, "mean_absolute_difference_in_changes_between_members_as_percent_of_their_mean_size": 2.9}, "PBEsol against r²SCAN": {"on_each_member's_sign": {"agree": 17, "disagree": 0}, "on_each_pair's_order": {"agree": 125, "disagree": 0, "too_close_to_tell": 11}, "mean_difference": -0.04, "mean_absolute_difference_as_percent_of_the_mean_size": 1.6, "mean_absolute_difference_in_changes_between_members_as_percent_of_their_mean_size": 2.0}}}, {"quantity": "F 1s binding energy from the clean face's vacuum level, in eV", "methods_and_checks": ["Plane-wave PAW DFT in VASP 6.6.1, as the difference of total energies with and without a core hole, corrected on a surface for the hole's periodic images. Each functional takes the same structure, which r²SCAN+rVV10 in our DFT code relaxed, mostly from a learned potential's proposal. Each element's binding energies are tied to one measured line, so the functionals' agreement on their size shows little, and it's their changes between members that test them. The runs have a frozen core, and on our test molecules r²SCAN's 2p shifts of Al, Si, P and S were on average 6 to 7% larger than all-electron PySCF's, by up to 0.6 eV, and some metals' were off by as large a share or more. A small shift whose initial- and final-state parts nearly cancel can be off by a larger one. A member with unlike atoms of an element gives the sort that its note names. Unless the quantity names an element, that atom can be of another element from one member to the next, as the one that binds comes first. Outside metals each face has its own zero, its vacuum level, so a change of binding energy between faces includes that of their potentials, and spectra wouldn't show it as it stands. Members can differ in their site and coverage, and their own records have the known errors."], "members": [{"member": "AlF3", "note": "1s of F in AlF3, bonded to Al; its sort is unchecked against measurements", "r²SCAN": 690.0, "HSE06": 689.91, "PBEsol": 689.99}, {"member": "AlMe2F", "note": "1s of F in AlMe2F, bonded to Al; its sort is unchecked against measurements", "r²SCAN": 689.38, "HSE06": 689.24, "PBEsol": 689.4}], "agreement": {"margin": 0.1, "all methods": {"on_each_member's_sign": {"agree": 2, "disagree": 0}, "on_each_pair's_order": {"agree": 1, "disagree": 0}}, "HSE06 against r²SCAN": {"on_each_member's_sign": {"agree": 2, "disagree": 0}, "on_each_pair's_order": {"agree": 1, "disagree": 0}, "mean_difference": -0.115, "mean_absolute_difference_as_percent_of_the_mean_size": 0.0, "mean_absolute_difference_in_changes_between_members_as_percent_of_their_mean_size": 8.1}, "PBEsol against r²SCAN": {"on_each_member's_sign": {"agree": 2, "disagree": 0}, "on_each_pair's_order": {"agree": 1, "disagree": 0}, "mean_difference": 0.005, "mean_absolute_difference_as_percent_of_the_mean_size": 0.0, "mean_absolute_difference_in_changes_between_members_as_percent_of_their_mean_size": 4.8}}}, {"quantity": "shift from the substrate's own line, of a surface atom that the species has changed, in eV", "methods_and_checks": ["Plane-wave PAW DFT in VASP 6.6.1, as the difference of total energies with and without a core hole, corrected on a surface for the hole's periodic images. Each functional takes the same structure, which r²SCAN+rVV10 in our DFT code relaxed, mostly from a learned potential's proposal. Each element's binding energies are tied to one measured line, so the functionals' agreement on their size shows little, and it's their changes between members that test them. The runs have a frozen core, and on our test molecules r²SCAN's 2p shifts of Al, Si, P and S were on average 6 to 7% larger than all-electron PySCF's, by up to 0.6 eV, and some metals' were off by as large a share or more. A small shift whose initial- and final-state parts nearly cancel can be off by a larger one. A member with unlike atoms of an element gives the sort that its note names. Unless the quantity names an element, that atom can be of another element from one member to the next, as the one that binds comes first. Outside metals each face has its own zero, its vacuum level, so a change of binding energy between faces includes that of their potentials, and spectra wouldn't show it as it stands. Members can differ in their site and coverage, and their own records have the known errors."], "members": [{"member": "AlF3", "note": "1s of surface O bonded to H and 2 Al, and to Al of the species; its sort is unchecked against measurements", "r²SCAN": 2.8, "HSE06": 2.83, "PBEsol": 2.62}, {"member": "AlCl3", "note": "1s of surface O bonded to H and 2 Al, and to Al of the species; its sort is unchecked against measurements", "r²SCAN": 1.99, "HSE06": 2.0, "PBEsol": 1.85}, {"member": "AlBr3", "note": "1s of surface O bonded to H and 2 Al, and to Al of the species; its sort is unchecked against measurements", "r²SCAN": 1.99, "HSE06": 1.99, "PBEsol": 1.84}, {"member": "AlI3", "note": "1s of surface O bonded to H and 2 Al, and to Al of the species; its sort is unchecked against measurements", "r²SCAN": 2.06, "HSE06": 2.06, "PBEsol": 1.91}, {"member": "AlMeCl2", "note": "1s of surface O bonded to H and Al, and to Al of the species; its sort is unchecked against measurements", "r²SCAN": 2.41, "HSE06": 2.42, "PBEsol": 2.24}, {"member": "AlHMe2", "note": "1s of surface O bonded to H and 2 Al, and to Al of the species; its sort is unchecked against measurements", "r²SCAN": 2.26, "HSE06": 2.26, "PBEsol": 2.09}, {"member": "AlMe2F", "note": "1s of surface O bonded to H and 2 Al, and to Al of the species; its sort is unchecked against measurements", "r²SCAN": 2.3, "HSE06": 2.31, "PBEsol": 2.14}, {"member": "AlMe2Cl", "note": "1s of surface O bonded to H and 2 Al, and to Al of the species; its sort is unchecked against measurements", "r²SCAN": 2.23, "HSE06": 2.23, "PBEsol": 2.06}, {"member": "AlMe3", "note": "1s of surface O bonded to H and 2 Al, and to Al of the species; its sort is unchecked against measurements", "r²SCAN": 2.17, "HSE06": 2.17, "PBEsol": 2.0}, {"member": "Al(OMe)3", "note": "1s of surface O bonded to H and 2 Al, and to Al of the species; its sort is unchecked against measurements", "r²SCAN": 2.58, "HSE06": 2.59, "PBEsol": 2.42}, {"member": "AlH3(NMe3)", "note": "1s of surface O bonded to H and 2 Al, and to Al of the species; its sort is unchecked against measurements", "r²SCAN": 1.97, "HSE06": 1.96, "PBEsol": 1.82}, {"member": "AlH3(NEtMe2)", "note": "1s of surface O bonded to H and 2 Al, and to Al of the species; its sort is unchecked against measurements", "r²SCAN": 1.94, "HSE06": 1.93, "PBEsol": 1.79}, {"member": "AlMe2(OiPr)", "note": "1s of surface O bonded to H and 2 Al, and to Al of the species; its sort is unchecked against measurements", "r²SCAN": 2.22, "HSE06": 2.22, "PBEsol": 2.07}, {"member": "AlEt3", "note": "1s of surface O bonded to H and 2 Al, and to Al of the species; its sort is unchecked against measurements", "r²SCAN": 2.12, "HSE06": 2.13, "PBEsol": 1.95}, {"member": "Al(NMe2)3", "note": "1s of surface O bonded to H and 2 Al, and to Al of the species; its sort is unchecked against measurements", "r²SCAN": 2.06, "HSE06": 2.07, "PBEsol": 1.9}, {"member": "Al(OiPr)3", "note": "1s of surface O bonded to H and 2 Al, and to Al of the species; its sort is unchecked against measurements", "r²SCAN": 2.52, "HSE06": 2.53, "PBEsol": 2.36}, {"member": "Al(iBu)3", "note": "1s of surface O bonded to H and 2 Al, and to Al of the species; its sort is unchecked against measurements", "r²SCAN": 2.03, "HSE06": 2.04, "PBEsol": 1.86}], "agreement": {"margin": 0.1, "all methods": {"on_each_member's_sign": {"agree": 17, "disagree": 0}, "on_each_pair's_order": {"agree": 97, "disagree": 0, "too_close_to_tell": 39}}, "HSE06 against r²SCAN": {"on_each_member's_sign": {"agree": 17, "disagree": 0}, "on_each_pair's_order": {"agree": 100, "disagree": 0, "too_close_to_tell": 36}, "mean_difference": 0.00529, "mean_absolute_difference_as_percent_of_the_mean_size": 0.3, "mean_absolute_difference_in_changes_between_members_as_percent_of_their_mean_size": 3.6}, "PBEsol against r²SCAN": {"on_each_member's_sign": {"agree": 17, "disagree": 0}, "on_each_pair's_order": {"agree": 98, "disagree": 0, "too_close_to_tell": 38}, "mean_difference": -0.161, "mean_absolute_difference_as_percent_of_the_mean_size": 7.3, "mean_absolute_difference_in_changes_between_members_as_percent_of_their_mean_size": 4.5}}}, {"quantity": "Cl 2p3/2 binding energy from the clean face's vacuum level, in eV", "methods_and_checks": ["Plane-wave PAW DFT in VASP 6.6.1, as the difference of total energies with and without a core hole, corrected on a surface for the hole's periodic images. Each functional takes the same structure, which r²SCAN+rVV10 in our DFT code relaxed, mostly from a learned potential's proposal. Each element's binding energies are tied to one measured line, so the functionals' agreement on their size shows little, and it's their changes between members that test them. The runs have a frozen core, and on our test molecules r²SCAN's 2p shifts of Al, Si, P and S were on average 6 to 7% larger than all-electron PySCF's, by up to 0.6 eV, and some metals' were off by as large a share or more. A small shift whose initial- and final-state parts nearly cancel can be off by a larger one. A member with unlike atoms of an element gives the sort that its note names. Unless the quantity names an element, that atom can be of another element from one member to the next, as the one that binds comes first. Outside metals each face has its own zero, its vacuum level, so a change of binding energy between faces includes that of their potentials, and spectra wouldn't show it as it stands. Members can differ in their site and coverage, and their own records have the known errors."], "members": [{"member": "AlCl3", "note": "2p3/2 of Cl in AlCl3, bonded to Al; its sort is unchecked against measurements", "r²SCAN": 201.94, "HSE06": 201.88, "PBEsol": 202.02}, {"member": "AlMeCl2", "note": "2p3/2 of Cl in AlMeCl2, bonded to Al; its sort is unchecked against measurements", "r²SCAN": 203.42, "HSE06": 203.37, "PBEsol": 203.45}, {"member": "AlMe2Cl", "note": "2p3/2 of Cl in AlMe2Cl, bonded to Al; its sort is unchecked against measurements", "r²SCAN": 202.75, "HSE06": 202.69, "PBEsol": 202.8}], "agreement": {"margin": 0.1, "all methods": {"on_each_member's_sign": {"agree": 3, "disagree": 0}, "on_each_pair's_order": {"agree": 3, "disagree": 0}}, "HSE06 against r²SCAN": {"on_each_member's_sign": {"agree": 3, "disagree": 0}, "on_each_pair's_order": {"agree": 3, "disagree": 0}, "mean_difference": -0.0567, "mean_absolute_difference_as_percent_of_the_mean_size": 0.0, "mean_absolute_difference_in_changes_between_members_as_percent_of_their_mean_size": 0.7}, "PBEsol against r²SCAN": {"on_each_member's_sign": {"agree": 3, "disagree": 0}, "on_each_pair's_order": {"agree": 3, "disagree": 0}, "mean_difference": 0.0533, "mean_absolute_difference_as_percent_of_the_mean_size": 0.0, "mean_absolute_difference_in_changes_between_members_as_percent_of_their_mean_size": 3.4}}}, {"quantity": "C 1s binding energy from the clean face's vacuum level, in eV", "methods_and_checks": ["Plane-wave PAW DFT in VASP 6.6.1, as the difference of total energies with and without a core hole, corrected on a surface for the hole's periodic images. Each functional takes the same structure, which r²SCAN+rVV10 in our DFT code relaxed, mostly from a learned potential's proposal. Each element's binding energies are tied to one measured line, so the functionals' agreement on their size shows little, and it's their changes between members that test them. The runs have a frozen core, and on our test molecules r²SCAN's 2p shifts of Al, Si, P and S were on average 6 to 7% larger than all-electron PySCF's, by up to 0.6 eV, and some metals' were off by as large a share or more. A small shift whose initial- and final-state parts nearly cancel can be off by a larger one. A member with unlike atoms of an element gives the sort that its note names. Unless the quantity names an element, that atom can be of another element from one member to the next, as the one that binds comes first. Outside metals each face has its own zero, its vacuum level, so a change of binding energy between faces includes that of their potentials, and spectra wouldn't show it as it stands. Members can differ in their site and coverage, and their own records have the known errors."], "members": [{"member": "AlMeCl2", "note": "1s of C in AlMeCl2, bonded to 3 H and Al; its sort is unchecked against measurements", "r²SCAN": 287.77, "HSE06": 287.79, "PBEsol": 287.88}, {"member": "AlHMe2", "note": "1s of C in AlHMe2, bonded to 3 H and Al; its sort is unchecked against measurements", "r²SCAN": 287.61, "HSE06": 287.62, "PBEsol": 287.71}, {"member": "AlMe2F", "note": "1s of C in AlMe2F, bonded to 3 H and Al; its sort is unchecked against measurements", "r²SCAN": 287.65, "HSE06": 287.66, "PBEsol": 287.75}, {"member": "AlMe2Cl", "note": "1s of C in AlMe2Cl, bonded to 3 H and Al; its sort is unchecked against measurements", "r²SCAN": 287.38, "HSE06": 287.38, "PBEsol": 287.48}, {"member": "AlMe3", "note": "1s of C in AlMe3, bonded to 3 H and Al; its sort is unchecked against measurements", "r²SCAN": 287.64, "HSE06": 287.64, "PBEsol": 287.74}, {"member": "Al(OMe)3", "note": "1s of C in Al(OMe)3, bonded to 3 H and O; its sort is unchecked against measurements", "r²SCAN": 291.02, "HSE06": 291.02, "PBEsol": 290.97}, {"member": "AlH3(NMe3)", "note": "1s of C in AlH3(NMe3), bonded to 3 H and N; its sort is unchecked against measurements", "r²SCAN": 290.88, "HSE06": 290.89, "PBEsol": 290.85}, {"member": "AlH3(NEtMe2)", "note": "1s of C in AlH3(NEtMe2), bonded to 2 H, N and C; its sort is unchecked against measurements", "r²SCAN": 290.89, "HSE06": 290.92, "PBEsol": 290.9}, {"member": "AlMe2(OiPr)", "note": "1s of C in AlMe2(OiPr), bonded to 3 H and Al; its sort is unchecked against measurements", "r²SCAN": 287.44, "HSE06": 287.44, "PBEsol": 287.54}, {"member": "AlEt3", "note": "1s of C in AlEt3, bonded to 2 H, C and Al; its sort is unchecked against measurements", "r²SCAN": 287.55, "HSE06": 287.57, "PBEsol": 287.69}, {"member": "Al(NMe2)3", "note": "1s of C in Al(NMe2)3, bonded to 3 H and N; its sort is unchecked against measurements", "r²SCAN": 289.24, "HSE06": 289.24, "PBEsol": 289.24}, {"member": "Al(OiPr)3", "note": "1s of C in Al(OiPr)3, bonded to H, O and 2 C; its sort is unchecked against measurements", "r²SCAN": 290.86, "HSE06": 290.89, "PBEsol": 290.89}, {"member": "Al(iBu)3", "note": "1s of C in Al(iBu)3, bonded to 2 H, C and Al; its sort is unchecked against measurements", "r²SCAN": 287.29, "HSE06": 287.32, "PBEsol": 287.44}], "agreement": {"margin": 0.1, "all methods": {"on_each_member's_sign": {"agree": 13, "disagree": 0}, "on_each_pair's_order": {"agree": 64, "disagree": 0, "too_close_to_tell": 14}}, "HSE06 against r²SCAN": {"on_each_member's_sign": {"agree": 13, "disagree": 0}, "on_each_pair's_order": {"agree": 66, "disagree": 0, "too_close_to_tell": 12}, "mean_difference": 0.0123, "mean_absolute_difference_as_percent_of_the_mean_size": 0.0, "mean_absolute_difference_in_changes_between_members_as_percent_of_their_mean_size": 0.8}, "PBEsol against r²SCAN": {"on_each_member's_sign": {"agree": 13, "disagree": 0}, "on_each_pair's_order": {"agree": 64, "disagree": 0, "too_close_to_tell": 14}, "mean_difference": 0.0662, "mean_absolute_difference_as_percent_of_the_mean_size": 0.0, "mean_absolute_difference_in_changes_between_members_as_percent_of_their_mean_size": 4.3}}}, {"quantity": "O 1s binding energy from the clean face's vacuum level, in eV", "methods_and_checks": ["Plane-wave PAW DFT in VASP 6.6.1, as the difference of total energies with and without a core hole, corrected on a surface for the hole's periodic images. Each functional takes the same structure, which r²SCAN+rVV10 in our DFT code relaxed, mostly from a learned potential's proposal. Each element's binding energies are tied to one measured line, so the functionals' agreement on their size shows little, and it's their changes between members that test them. The runs have a frozen core, and on our test molecules r²SCAN's 2p shifts of Al, Si, P and S were on average 6 to 7% larger than all-electron PySCF's, by up to 0.6 eV, and some metals' were off by as large a share or more. A small shift whose initial- and final-state parts nearly cancel can be off by a larger one. A member with unlike atoms of an element gives the sort that its note names. Unless the quantity names an element, that atom can be of another element from one member to the next, as the one that binds comes first. Outside metals each face has its own zero, its vacuum level, so a change of binding energy between faces includes that of their potentials, and spectra wouldn't show it as it stands. Members can differ in their site and coverage, and their own records have the known errors."], "members": [{"member": "Al(OMe)3", "note": "1s of O in Al(OMe)3, bonded to C and Al; its sort is unchecked against measurements", "r²SCAN": 536.01, "HSE06": 535.95, "PBEsol": 536.12}, {"member": "AlMe2(OiPr)", "note": "1s of O in AlMe2(OiPr), bonded to C and Al; its sort is unchecked against measurements", "r²SCAN": 535.26, "HSE06": 535.17, "PBEsol": 535.41}, {"member": "Al(OiPr)3", "note": "1s of O in Al(OiPr)3, bonded to C and Al; its sort is unchecked against measurements", "r²SCAN": 535.58, "HSE06": 535.51, "PBEsol": 535.7}], "agreement": {"margin": 0.1, "all methods": {"on_each_member's_sign": {"agree": 3, "disagree": 0}, "on_each_pair's_order": {"agree": 3, "disagree": 0}}, "HSE06 against r²SCAN": {"on_each_member's_sign": {"agree": 3, "disagree": 0}, "on_each_pair's_order": {"agree": 3, "disagree": 0}, "mean_difference": -0.0733, "mean_absolute_difference_as_percent_of_the_mean_size": 0.0, "mean_absolute_difference_in_changes_between_members_as_percent_of_their_mean_size": 4.0}, "PBEsol against r²SCAN": {"on_each_member's_sign": {"agree": 3, "disagree": 0}, "on_each_pair's_order": {"agree": 3, "disagree": 0}, "mean_difference": 0.127, "mean_absolute_difference_as_percent_of_the_mean_size": 0.0, "mean_absolute_difference_in_changes_between_members_as_percent_of_their_mean_size": 5.3}}}, {"quantity": "N 1s binding energy from the clean face's vacuum level, in eV", "methods_and_checks": ["Plane-wave PAW DFT in VASP 6.6.1, as the difference of total energies with and without a core hole, corrected on a surface for the hole's periodic images. Each functional takes the same structure, which r²SCAN+rVV10 in our DFT code relaxed, mostly from a learned potential's proposal. Each element's binding energies are tied to one measured line, so the functionals' agreement on their size shows little, and it's their changes between members that test them. The runs have a frozen core, and on our test molecules r²SCAN's 2p shifts of Al, Si, P and S were on average 6 to 7% larger than all-electron PySCF's, by up to 0.6 eV, and some metals' were off by as large a share or more. A small shift whose initial- and final-state parts nearly cancel can be off by a larger one. A member with unlike atoms of an element gives the sort that its note names. Unless the quantity names an element, that atom can be of another element from one member to the next, as the one that binds comes first. Outside metals each face has its own zero, its vacuum level, so a change of binding energy between faces includes that of their potentials, and spectra wouldn't show it as it stands. Members can differ in their site and coverage, and their own records have the known errors."], "members": [{"member": "AlH3(NMe3)", "note": "1s of N in AlH3(NMe3), bonded to 3 C and Al; its sort is unchecked against measurements", "r²SCAN": 404.92, "HSE06": 404.96, "PBEsol": 405.06}, {"member": "AlH3(NEtMe2)", "note": "1s of N in AlH3(NEtMe2), bonded to 3 C and Al; its sort is unchecked against measurements", "r²SCAN": 404.71, "HSE06": 404.76, "PBEsol": 404.86}, {"member": "Al(NMe2)3", "note": "1s of N in Al(NMe2)3, bonded to 2 C and Al; its sort is unchecked against measurements", "r²SCAN": 401.71, "HSE06": 401.71, "PBEsol": 401.89}], "agreement": {"margin": 0.1, "all methods": {"on_each_member's_sign": {"agree": 3, "disagree": 0}, "on_each_pair's_order": {"agree": 3, "disagree": 0}}, "HSE06 against r²SCAN": {"on_each_member's_sign": {"agree": 3, "disagree": 0}, "on_each_pair's_order": {"agree": 3, "disagree": 0}, "mean_difference": 0.03, "mean_absolute_difference_as_percent_of_the_mean_size": 0.0, "mean_absolute_difference_in_changes_between_members_as_percent_of_their_mean_size": 1.6}, "PBEsol against r²SCAN": {"on_each_member's_sign": {"agree": 3, "disagree": 0}, "on_each_pair's_order": {"agree": 3, "disagree": 0}, "mean_difference": 0.157, "mean_absolute_difference_as_percent_of_the_mean_size": 0.0, "mean_absolute_difference_in_changes_between_members_as_percent_of_their_mean_size": 1.2}}}]}